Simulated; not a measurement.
{"molecule": "TiCl2(OEt)", "what": "How dichloro(ethoxo)titanium ionises, takes up an electron and breaks into ions, in the gas", "formula": "C2H5Cl2OTi", "ligands": {"OEt": "ethoxo"}, "about": "Each species is calculated as one molecule in vacuum, in its lowest form found. Molecules are chosen to fill series, and some have never been made.", "series": ["The ions of MCl2(OEt), in the gas", "The ions of TiCl2X, in the gas", "The ions of TiClₙ(OEt), in the gas", "The ions of TiCl₃₋ₙ(OEt)ₙ, in the gas", "Ions by the loss of Cl from MCl2(OEt), in the gas", "Ions by the loss of Cl from TiCl2X, in the gas", "Ions by the loss of Cl from TiClₙ(OEt), in the gas", "Ions by the loss of OEt from MCl2(OEt), in the gas", "Ions by the loss of X from TiCl2X, in the gas", "Ions by the loss of OEt from TiClₙ(OEt), in the gas"], "method": {"program": "PySCF 2.15.1, with density fitting. Our own code converges most of its orbitals, by direct minimisation, moves the atoms, and does some of its sums in a faster order.", "structures": "Relaxed in ωB97X-D3(BJ) and def2-TZVP (def2-SVP on C and H past 12 atoms), with core potentials beyond Kr, and with diffuse s and p functions for an anion. Differences of its forces gave the harmonic vibrations. Hirshfeld's charges and spins rest on spherical, spin-restricted Hartree–Fock atoms in their ground configurations, with fractional fillings.", "search": "A neutral's shapes, conformers and spins were searched with the learned potential OrbMol-v2, and then with DFT. Each ion was relaxed in its likely spins, first in def2-SVP, from the neutral's structure, from forms that the potential proposed and, with up to 8 atoms, from stretched and bent ones. It's the lowest form that any start reached, even if its bonds changed. Other isomers weren't searched for, and may lie lower.", "energies": "Differences of single points on those structures, with all electrons and scalar relativity (X2C), in x2c-TZVPPall with diffuse s, p and d functions (on H, x2c-TZVPall with a diffuse s). Each electronic state is the lowest found in ωB97X-D3(BJ), and the other methods start from it. Open shells are unrestricted, and so is a singlet where that was found to lower it. The main method is ωB97M-V, whose VV10 term is added after convergence, and B2GP-PLYP is a double hybrid. Each species has the spin that is lowest in ωB97M-V, unless all three other functionals put another lower. PBE0, and r²SCAN more so, tend to spread a hole or an extra electron too widely, which makes such ions too stable. An anion counts only if it holds its electron, in ωB97M-V and at its own structure, since the energy of one that doesn't depends on the basis.", "CCSD(T)": "On BHandHLYP's determinant of the same state, in x2c-QZVPPall with diffuse s to f functions (on H, x2c-TZVPPall with diffuse s and p). The empty orbitals are cut to the natural ones with fillings over about 10⁻⁴, and MP2 adds the rest. The valence is correlated, with the outer core of groups 1 to 12 and the filled d shell of groups 13 and 14. It isn't extrapolated to a complete basis.", "shared_terms": "Every method's value includes the same spin–orbit shift, from two-component X2C with Boettger's screening, in a split-valence basis, with 30% exact and 70% non-collinear Slater exchange, whose spin part is scaled where a transition metal's spin would otherwise change. In tests that scaling itself lowered a state by up to 0.14 eV (2% of an ionisation energy), and which states had it isn't recorded. The shift can also miss much of a degenerate level's lowering, which matters most in small radicals of heavy metals. Adiabatic values and thresholds are for 0 K, with the same unscaled zero-point energies. Vertical ones have none. An affinity is positive where the anion lies below the neutral.", "neutrals_whose_search_was_refined_in_PBE0-D3(BJ)_in_dft": ["TiCl2(OEt)", "TiCl2", "OEt"]}, "checks_against_measurements": ["On 24 measured vertical ionisation energies of transition metals' compounds (d⁰ and d¹⁰ halides and oxides, metallocenes and two carbonyls), ωB97M-V is off by a mean of 0.22 eV (2.3%), which passes the limit of 5% that was set beforehand, as do its trends. It had no case like this one, so this counts as unchecked.", "On 23 measured adiabatic ionisation energies of transition metals' compounds (small oxides, carbonyls, Cp compounds and three monofluorides), ωB97M-V is off by a mean of 0.22 eV (2.9%), which passes the limit of 5% that was set beforehand, as do its trends. It had no case like this one, so this counts as unchecked.", "On 36 measured adiabatic electron affinities of transition metals' compounds (mostly oxides and carbonyls, with only two halides), ωB97M-V is off by a mean of 0.20 eV (9.8%), which passes the limit of 12% that was set beforehand, as do its trends. It had no case like this one, so this counts as unchecked.", "On 14 measured vertical detachment energies (two thirds of them of metal halides' closed-shell anions), ωB97M-V is off by a mean of 0.13 eV (2.7%), but that is too few to judge. It gave no value for 1 more. Its mean signed error is -2.0%, and its largest is 0.22 eV. Its differences between related molecules are 17% off, and 5 of the 5 that are clearly not zero have the right sign. The other methods' mean errors are PBE0-D3(BJ) 11.1% on 14, r²SCAN-D4 15.0% on 14, B2GP-PLYP-D3(BJ) 5.4% on 14, CCSD(T) 1.2% on 14.", "On 16 measured thresholds of dissociative ionisation (of halomethanes, three hydrides and three carbonyls), ωB97M-V is off by a mean of 0.25 eV (2.1%), which passes the limit of 3% that was set beforehand, as do its trends. It had no case like this one, so this counts as unchecked.", "Vertical affinities and the other thresholds have no check of their own."], "check_of_the_search": "120 of these molecules, of up to 25 atoms, were drawn at random and calculated again from other starts, with twice the search. Of 63 main-group ones, 59 kept their ionisation energies and adiabatic affinity within 0.05 eV (about 0.5% of an ionisation energy), and in 1 a value changed by over 0.2 eV or only one search found the ion. Of 57 with a transition metal, 54 kept their ionisation energies and adiabatic affinity within 0.05 eV (about 0.5% of an ionisation energy), and in none a value changed by over 0.2 eV or only one search found the ion.", "check_in_a_second_code": "Psi4 1.11 repeated ωB97M-V's single points for 56 small molecules drawn at random, from its own first guess and with no search for the electronic state. Of 99 adiabatic ionisation energies and affinities, 88 agree within 0.02 eV (about 0.2% of an ionisation energy, or 1% of an affinity), and 9 differ by over 0.1 eV. In 8 of those Psi4's total energies are the higher, as they would be if it stopped in a higher state. The median difference is 0.3 meV. ", "doubts": ["Some of these results are doubtful; see the notes after them."], "ionisation": {"vertical_ionisation_energy": {"eV": {"ωB97M-V": 8.55, "PBE0-D3(BJ)": 8.33, "r²SCAN-D4": 7.99, "B2GP-PLYP-D3(BJ)": 8.08, "CCSD(T)": 8.23}, "agreement": "They agree on its sign, and span 0.56 eV (7% of ωB97M-V's).", "of_which_eV": {"spin–orbit": 0.0}}, "adiabatic_ionisation_energy": {"eV": {"ωB97M-V": 8.22, "PBE0-D3(BJ)": 8.03, "r²SCAN-D4": 7.74, "B2GP-PLYP-D3(BJ)": 7.82, "CCSD(T)": 7.94}, "agreement": "They agree on its sign, and span 0.48 eV (6% of ωB97M-V's).", "of_which_eV": {"zero-point": 0.02, "spin–orbit": 0.0}}, "the_ion's_relaxation_from_the_neutral's_structure_in_ωB97M-V_eV": -0.34, "the_orbital_that_is_emptied_in_ωB97M-V": {"percent_on": {"Ti 3d": 79, "Ti 4s": 12, "beyond the free atoms' filled and partly filled shells": 6}, "rms_radius_Å": 1.2, "without_that_electron_it_is_a": "singlet"}}, "attachment": {"vertical_electron_affinity": {"eV": {"ωB97M-V": 0.91, "PBE0-D3(BJ)": 0.79, "r²SCAN-D4": 0.77, "B2GP-PLYP-D3(BJ)": 0.7, "CCSD(T)": 0.83}, "agreement": "They agree on its sign, and span 0.21 eV (23% of ωB97M-V's).", "of_which_eV": {"spin–orbit": 0.0}}, "adiabatic_electron_affinity": {"eV": {"ωB97M-V": 1.38, "PBE0-D3(BJ)": 1.29, "r²SCAN-D4": 1.13, "B2GP-PLYP-D3(BJ)": 1.2, "CCSD(T)": 1.19}, "agreement": "They agree on its sign, and span 0.25 eV (18% of ωB97M-V's).", "of_which_eV": {"zero-point": 0.05, "spin–orbit": 0.0}}, "anion's_vertical_detachment_energy": {"eV": {"ωB97M-V": 1.82, "PBE0-D3(BJ)": 1.75, "r²SCAN-D4": 1.57, "B2GP-PLYP-D3(BJ)": 1.66, "CCSD(T)": 1.68}, "agreement": "They agree on its sign, and span 0.25 eV (14% of ωB97M-V's).", "of_which_eV": {"spin–orbit": 0.0}}, "the_ion's_relaxation_from_the_neutral's_structure_in_ωB97M-V_eV": -0.43, "the_extra_electron's_orbital_in_the_relaxed_anion_in_ωB97M-V": {"percent_on": {"Ti 3d": 85, "Cl 3p": 9, "beyond the free atoms' filled and partly filled shells": 6}, "rms_radius_Å": 1.2, "without_that_electron_it_is_a": "doublet"}}, "breaking": {"a_threshold_is": "The least energy that an electron has to bring, for two parts at rest in their lowest forms. An ion can appear later than that, since no barrier or rate of breaking is calculated, and attachment happens only at the molecule's resonances, which aren't calculated either. A negative threshold means that the step gives out energy. To break a bond into neutrals or an ion pair, an electron usually has to excite the molecule first, which can take several eV more than the energy given. Only the breaks that are listed were calculated, and another, such as one within a ligand or the loss of H2 or HX, may need less.", "breaks": [{"parts": [{"species": "TiCl(OEt)", "name": "chloro(ethoxo)titanium", "spins": {"TiCl(OEt)": "triplet", "TiCl(OEt)⁺": "doublet", "TiCl(OEt)⁻": "doublet"}, "in_ωB97M-V_eV": {"adiabatic ionisation energy": 7.05, "adiabatic electron affinity": 0.96}}, {"species": "Cl", "name": "chlorine atom", "spins": {"Cl": "doublet", "Cl⁺": "triplet", "Cl⁻": "singlet"}, "in_ωB97M-V_eV": {"adiabatic ionisation energy": 12.99, "adiabatic electron affinity": 3.59}}], "thresholds": [{"bond dissociation energy at 0 K": "TiCl2(OEt) → TiCl(OEt) + Cl", "eV": {"ωB97M-V": 4.7, "PBE0-D3(BJ)": 4.71, "r²SCAN-D4": 4.89, "B2GP-PLYP-D3(BJ)": 4.73, "CCSD(T)": 4.82}, "agreement": "They agree on its sign, and span 0.19 eV (4% of ωB97M-V's).", "of_which_eV": {"zero-point": -0.05, "spin–orbit": -0.04}}, {"dissociative ionisation": "e⁻ + TiCl2(OEt) → TiCl(OEt)⁺ + Cl + 2 e⁻", "eV": {"ωB97M-V": 11.75, "PBE0-D3(BJ)": 11.74, "r²SCAN-D4": 11.83, "B2GP-PLYP-D3(BJ)": 11.75, "CCSD(T)": 11.91}, "agreement": "They agree on its sign, and span 0.17 eV (1% of ωB97M-V's).", "of_which_eV": {"zero-point": -0.03, "spin–orbit": -0.04}, "dissociation_energy_of_TiCl2(OEt)⁺_into_these_in_ωB97M-V_eV": 3.53}, {"dissociative ionisation": "e⁻ + TiCl2(OEt) → TiCl(OEt) + Cl⁺ + 2 e⁻", "eV": {"ωB97M-V": 17.68, "PBE0-D3(BJ)": 17.68, "r²SCAN-D4": 17.92, "B2GP-PLYP-D3(BJ)": 17.62, "CCSD(T)": 17.72}, "agreement": "They agree on its sign, and span 0.30 eV (2% of ωB97M-V's).", "of_which_eV": {"zero-point": -0.05, "spin–orbit": -0.01}, "dissociation_energy_of_TiCl2(OEt)⁺_into_these_in_ωB97M-V_eV": 9.46}, {"dissociative attachment": "e⁻ + TiCl2(OEt) → TiCl(OEt)⁻ + Cl", "eV": {"ωB97M-V": 3.74, "PBE0-D3(BJ)": 4.0, "r²SCAN-D4": 4.19, "B2GP-PLYP-D3(BJ)": 3.98, "CCSD(T)": 3.89}, "agreement": "They agree on its sign, and span 0.45 eV (12% of ωB97M-V's).", "of_which_eV": {"zero-point": -0.07, "spin–orbit": -0.04}, "dissociation_energy_of_TiCl2(OEt)⁻_into_these_in_ωB97M-V_eV": 5.12}, {"dissociative attachment": "e⁻ + TiCl2(OEt) → TiCl(OEt) + Cl⁻", "eV": {"ωB97M-V": 1.11, "PBE0-D3(BJ)": 1.19, "r²SCAN-D4": 1.32, "B2GP-PLYP-D3(BJ)": 1.23, "CCSD(T)": 1.3}, "agreement": "They agree on its sign, and span 0.21 eV (19% of ωB97M-V's).", "of_which_eV": {"zero-point": -0.05, "spin–orbit": 0.0}, "dissociation_energy_of_TiCl2(OEt)⁻_into_these_in_ωB97M-V_eV": 2.49}, {"ion pair": "e⁻ + TiCl2(OEt) → TiCl(OEt)⁺ + Cl⁻ + e⁻", "eV": {"ωB97M-V": 8.16, "PBE0-D3(BJ)": 8.22, "r²SCAN-D4": 8.26, "B2GP-PLYP-D3(BJ)": 8.24, "CCSD(T)": 8.38}, "agreement": "They agree on its sign, and span 0.22 eV (3% of ωB97M-V's).", "of_which_eV": {"zero-point": -0.03, "spin–orbit": 0.0}}]}, {"parts": [{"species": "TiCl2", "name": "titanium dichloride", "spins": {"TiCl2": "triplet"}, "notes": ["Its ions weren't calculated here."]}, {"species": "OEt", "name": "ethoxyl radical", "spins": {"OEt": "doublet", "OEt⁺": "singlet", "OEt⁻": "singlet"}, "in_ωB97M-V_eV": {"adiabatic ionisation energy, to OEt⁺ (rearranged)": 6.28, "adiabatic electron affinity": 1.55}, "notes": ["OEt⁺ has 1 stretched or broken C–H bond (1.89 Å) and 1 new O–H contact at a bonding distance (0.98 Å).", "In the search's def2-SVP, the lowest form with the neutral's bonds is a triplet 3.9 eV higher, which may not be a minimum."]}], "thresholds": [{"bond dissociation energy at 0 K": "TiCl2(OEt) → TiCl2 + OEt", "eV": {"ωB97M-V": 4.41, "PBE0-D3(BJ)": 4.39, "r²SCAN-D4": 4.56, "B2GP-PLYP-D3(BJ)": 4.63, "CCSD(T)": 4.8}, "agreement": "They agree on its sign, and span 0.41 eV (9% of ωB97M-V's).", "of_which_eV": {"zero-point": -0.18, "spin–orbit": 0.0}}, {"dissociative ionisation": "e⁻ + TiCl2(OEt) → TiCl2 + OEt⁺ (rearranged) + 2 e⁻", "eV": {"ωB97M-V": 10.69, "PBE0-D3(BJ)": 10.8, "r²SCAN-D4": 11.01, "B2GP-PLYP-D3(BJ)": 10.91, "CCSD(T)": 11.11}, "agreement": "They agree on its sign, and span 0.42 eV (4% of ωB97M-V's).", "of_which_eV": {"zero-point": -0.07, "spin–orbit": 0.0}, "dissociation_energy_of_TiCl2(OEt)⁺_into_these_in_ωB97M-V_eV": 2.46}, {"dissociative attachment": "e⁻ + TiCl2(OEt) → TiCl2 + OEt⁻", "eV": {"ωB97M-V": 2.86, "PBE0-D3(BJ)": 2.93, "r²SCAN-D4": 3.07, "B2GP-PLYP-D3(BJ)": 3.02, "CCSD(T)": 3.14}, "agreement": "They agree on its sign, and span 0.28 eV (10% of ωB97M-V's).", "of_which_eV": {"zero-point": -0.18, "spin–orbit": 0.0}, "dissociation_energy_of_TiCl2(OEt)⁻_into_these_in_ωB97M-V_eV": 4.24}]}], "notes": ["Some or all of the channels that give an ion of TiCl2 are missing here, and they may need much less than those given."]}, "structures": [{"species": "TiCl2(OEt)", "spin": "doublet", "⟨S²⟩_in_ωB97M-V": 0.75, "in_ωB97X-D3(BJ)": {"parts": [{"part": "Ti", "count": 1, "Hirshfeld_charge_e": 0.53, "Hirshfeld_spin": 0.99}, {"part": "Cl", "count": 2, "distances_Å": {"Ti–Cl": 2.226}, "Hirshfeld_charge_e": -0.22, "Hirshfeld_spin": 0.01}, {"part": "OEt", "count": 1, "distances_Å": {"Ti–O": 1.75}, "Hirshfeld_charge_e": -0.1, "Hirshfeld_spin": 0.0}], "angles_degrees": {"Cl–Ti–Cl": [123], "Cl–Ti–O": [117, 120]}, "zero_point_energy_eV": 1.994, "atoms_Å": "Ti 0.000 0.000 0.000; Cl -1.344 -1.535 0.891; Cl -0.750 1.922 -0.826; C 3.486 1.066 -1.004; C 3.119 -0.220 -0.287; O 1.724 -0.292 -0.073; H 3.182 1.934 -0.415; H 2.991 1.118 -1.976; H 4.567 1.112 -1.161; H 3.414 -1.096 -0.871; H 3.611 -0.282 0.689"}}, {"species": "TiCl2(OEt)⁺", "spin": "singlet", "spins_relaxed": ["singlet", "triplet"], "starts_relaxed": {"by the learned potential": 30, "by DFT": 4}, "in_ωB97X-D3(BJ)": {"parts": [{"part": "Ti", "count": 1, "Hirshfeld_charge_e": 0.86}, {"part": "Cl", "count": 2, "distances_Å": {"Ti–Cl": 2.126}, "Hirshfeld_charge_e": -0.01}, {"part": "OEt", "count": 1, "distances_Å": {"Ti–O": 1.674}, "Hirshfeld_charge_e": 0.15}], "angles_degrees": {"Cl–Ti–Cl": [114], "Cl–Ti–O": [111, 112]}, "zero_point_energy_eV": 2.015, "atoms_Å": "Ti 0.000 0.000 0.000; Cl -1.014 -1.632 -0.910; Cl -0.614 1.911 -0.701; C 3.264 0.784 -1.639; C 3.057 -0.217 -0.530; O 1.662 -0.179 -0.090; H 3.040 1.798 -1.304; H 2.651 0.542 -2.509; H 4.313 0.748 -1.942; H 3.234 -1.248 -0.838; H 3.639 0.009 0.364"}}, {"species": "TiCl2(OEt)⁻", "spin": "triplet", "⟨S²⟩_in_ωB97M-V": 2.0, "spins_relaxed": ["singlet", "triplet"], "electronic_energies_of_other_low_spins_over_this_one_eV": {"singlet": {"ωB97M-V": 0.2, "PBE0-D3(BJ)": 0.25, "r²SCAN-D4": 0.16, "B2GP-PLYP-D3(BJ)": 0.26, "note": "This is a mixture of spins (⟨S²⟩ is 0.74 in ωB97M-V), so the pure singlet's gap may differ much."}}, "starts_relaxed": {"by the learned potential": 52, "by DFT": 6}, "in_ωB97X-D3(BJ)": {"parts": [{"part": "Ti", "count": 1, "Hirshfeld_charge_e": 0.18, "Hirshfeld_spin": 1.87}, {"part": "Cl", "count": 2, "distances_Å": {"Ti–Cl": 2.377}, "Hirshfeld_charge_e": -0.42, "Hirshfeld_spin": 0.05}, {"part": "OEt", "count": 1, "distances_Å": {"Ti–O": 1.859}, "Hirshfeld_charge_e": -0.34, "Hirshfeld_spin": 0.03}], "angles_degrees": {"Cl–Ti–Cl": [114], "Cl–Ti–O": [122, 124]}, "zero_point_energy_eV": 1.945, "atoms_Å": "Ti 0.000 0.000 0.000; Cl -1.105 -0.864 1.919; Cl -1.366 1.383 -1.354; C 3.210 0.819 -1.965; C 3.020 -0.365 -1.022; O 1.773 -0.353 -0.431; H 3.104 1.758 -1.414; H 2.444 0.802 -2.745; H 4.199 0.796 -2.437; H 3.165 -1.302 -1.587; H 3.807 -0.342 -0.249"}}], "notes_on_the_results": {"doubts": ["ωB97M-V is 0.43 eV from CCSD(T) for e⁻ + TiCl2(OEt) → TiCl2 + OEt⁺ (rearranged) + 2 e⁻ (and over 0.35 eV for 1 more threshold), so the main value is unsure.", "CCSD(T) is unsure, since its triples move it by 0.74 eV for the vertical ionisation energy (and over 0.6 eV for the adiabatic ionisation energy).", "In the reference determinant of B2GP-PLYP-D3(BJ), TiCl(OEt)⁻ is a mixture of spins (⟨S²⟩ is 0.98, against 0.75 for a pure doublet), which makes B2GP-PLYP-D3(BJ) less sure.", "OEt keeps 1 imaginary mode, of up to 64i cm⁻¹, which pushing the atoms that way didn't remove.", "In ωB97M-V, TiCl2(OEt)⁻ at the neutral's structure is a mixture of spins (⟨S²⟩ is 0.40, against 0.00 for a pure singlet), and no energy is corrected for that."]}, "run_times": ["ωB97X-D3(BJ) relaxations of a neutral species, with its vibrations, and its single points in four functionals and with spin–orbit coupling, and its ions at that structure, its Hartree–Fock orbitals and its dipole in small fields, in PySCF (11 atoms): 1,342 s on 8 vCPUs (AMD EPYC).", "CCSD(T) in a quadruple-zeta basis, in PySCF, 12 runs (10 to 11 atoms): 520 to 9,147 s each on 16 vCPUs (AMD EPYC, Intel Xeon).", "search over the ions' shapes, conformers and spins, with the learned potential OrbMol-v2, 3 runs (8 to 11 atoms): 46 to 68 s each on 4 vCPUs (AMD EPYC, Intel Xeon).", "ωB97X-D3(BJ) relaxations of a cation, with its vibrations, and its single points in four functionals and with spin–orbit coupling, in PySCF (11 atoms): 680 s on 8 vCPUs (AMD EPYC).", "ωB97X-D3(BJ) relaxations of an anion, with its vibrations, and its single points in four functionals and with spin–orbit coupling, in PySCF (11 atoms): 2,436 s on 8 vCPUs (AMD EPYC).", "search over shapes, conformers and spins, with the learned potential OrbMol-v2 (10 atoms): 45 s on 4 vCPUs (AMD EPYC).", "ωB97X-D3(BJ) relaxations of a neutral species, with its vibrations, and its single points in four functionals and with spin–orbit coupling, and its ions at that structure, its Hartree–Fock orbitals and its dipole in small fields, in PySCF, 3 runs (1 to 10 atoms): 20 to 2,068 s each on 4 vCPUs (AMD EPYC).", "ωB97X-D3(BJ) relaxations of a cation, with its vibrations, and its single points in four functionals and with spin–orbit coupling, in PySCF, 3 runs (1 to 10 atoms): 14 to 789 s each on 4 vCPUs (AMD EPYC).", "ωB97X-D3(BJ) relaxations of an anion, with its vibrations, and its single points in four functionals and with spin–orbit coupling, in PySCF, 3 runs (1 to 10 atoms): 13 to 2,457 s each on 4 vCPUs (AMD EPYC, Intel Xeon).", "CCSD(T) in a quadruple-zeta basis, in PySCF, 6 runs (1 to 8 atoms): 6 to 244 s each on 4 vCPUs (AMD EPYC).", "ωB97X-D3(BJ) relaxations of a neutral species, with its vibrations, and its single points in four functionals and with spin–orbit coupling, in PySCF (3 atoms): 227 s on 4 vCPUs (AMD EPYC).", "CCSD(T) in a quadruple-zeta basis, in PySCF (3 atoms): 235 s on 8 vCPUs (AMD EPYC).", "a repeat of two charges' ωB97M-V single points, for the orbital between them, in PySCF (11 atoms): 214 s on 8 vCPUs (Intel Xeon)."]}